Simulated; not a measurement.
{"formula": "LiYW2O8", "space_group": "P2/c", "property": "Seebeck coefficient against doping and temperature", "of": {"carriers": "holes"}, "method": {"name": "Boltzmann equation at a constant relaxation time, on HSE06's bands with spin–orbit coupling, as our own script fitted them to its levels and r²SCAN's", "program": "The DFT code and BoltzTraP2 26.3.1", "known_error": "In our only tests with gaps over 1 eV in r²SCAN, on three oxides and TiCoSb, whose gaps reach 2.2 eV, it fell short of all 14 measured coefficients, typically by a third. Our checks add no k-points between the lines that a note describes, so a value can occasionally be off by several times what they show, above all where many bands cross near an edge, as in a supercell."}, "notes": ["Each mass is that of one parabolic band with as many holes and the same conductivity or Seebeck coefficient.", "The values without an axis are for grains of all orientations side by side. In so low a symmetry the axes are the conductivity's principal ones, which are found anew at each doping and temperature.", "While one sign of carrier conducts, the coefficient depends on how the relaxation time changes with energy, and not on its length. The second set of values has scattering in proportion to the density of states, which in doped crystals missed measurements by more, nearly always falling short, and sometimes had the wrong sign.", "Doping only moves the Fermi level in the static crystal's bands, which is crude at 10²¹ per cm³. Phonon drag and polarons are left out, and whether the crystal can be so doped or so heated isn't calculated.", "The remaining notes are on the crystal's structure and ground state.", "In a wide-gap oxide of Ti, V, Nb, Ta, Mo or W, the gap in r²SCAN is typically 0 to 15% below the measured edge of absorption, by our tests."], "caution": "Some of these results are doubtful; see the notes after them.", "structure": {"cell": {"a": 4.973, "b": 5.891, "c": 10.895, "beta": 113.89}, "sites": [["Li", "2e", 0, 0.2466, 0.25], ["Y", "2f", 0.5, 0.8113, 0.25], ["W", "4g", 0.266, 0.3204, 0.018], ["O", "4g", 0.1489, 0.3923, 0.5954], ["O", "4g", 0.2256, 0.1309, 0.1363], ["O", "4g", 0.2861, 0.1334, 0.893], ["O", "4g", 0.3515, 0.4132, 0.387]], "relaxed_in": "r²SCAN", "starting_structure": "a calculated one from the Materials Project"}, "values": {"net_doping_per_cm3": [1e+18, 1e+19, 1e+20, 1e+21], "seebeck_coefficient_microvolt_per_K": {"300 K": [667, 469, 275, 116], "600 K": [772, 574, 377, 191], "900 K": [829, 631, 433, 240]}, "seebeck_coefficient_with_scattering_by_density_of_states_microvolt_per_K": {"300 K": [603, 405, 210, 37], "600 K": [697, 499, 302, 114], "900 K": [759, 560, 362, 170]}, "seebeck_coefficient_by_axis_microvolt_per_K": {"best conducting": {"300 K": [660, 462, 268, 104], "600 K": [760, 561, 364, 177], "900 K": [818, 620, 422, 230]}, "second": {"300 K": [656, 458, 264, 112], "600 K": [770, 572, 376, 193], "900 K": [834, 635, 438, 246]}, "third": {"300 K": [720, 522, 327, 151], "600 K": [805, 607, 409, 214], "900 K": [842, 644, 445, 247]}}, "conductivity_over_relaxation_time_1e18_per_ohm_m_s": {"300 K": [0.0082, 0.082, 0.8, 6.3], "600 K": [0.0051, 0.051, 0.5, 4.3], "900 K": [0.0034, 0.034, 0.34, 3.1]}, "conductivity_over_relaxation_time_by_axis_1e18_per_ohm_m_s": {"best conducting": {"300 K": [0.012, 0.12, 1.1, 8.7], "600 K": [0.0067, 0.067, 0.66, 5.5], "900 K": [0.0043, 0.043, 0.43, 3.9]}, "second": {"300 K": [0.0094, 0.094, 0.91, 6.6], "600 K": [0.0055, 0.055, 0.54, 4.6], "900 K": [0.0038, 0.038, 0.37, 3.4]}, "third": {"300 K": [0.0033, 0.033, 0.34, 3.7], "600 K": [0.003, 0.03, 0.3, 2.8], "900 K": [0.0022, 0.022, 0.22, 2.1]}}, "fermi_level_below_the_valence_band_top_eV": {"300 K": [-0.14, -0.08, -0.01, 0.07], "600 K": [-0.35, -0.23, -0.11, 0.02], "900 K": [-0.59, -0.41, -0.23, -0.04]}, "conductivity_mass_in_electron_masses": {"300 K": [3.4, 3.4, 3.5, 4.5], "600 K": [5.6, 5.6, 5.7, 6.5], "900 K": [8.2, 8.2, 8.3, 9.0]}, "seebeck_mass_in_electron_masses": {"300 K": [3.8, 3.8, 3.9, 4.3], "600 K": [4.3, 4.3, 4.4, 4.4], "900 K": [4.5, 4.5, 4.5, 4.5]}, "highest_power_factor_over_relaxation_time_1e10_W_per_m_K2_s": {"300 K": 8.7, "600 K": 16, "900 K": 18}, "doping_at_that_power_factor_per_cm3": {"300 K": 6e+20, "600 K": 1e+21, "900 K": 1e+21}, "seebeck_coefficient_at_that_power_factor_microvolt_per_K": {"300 K": 144, "600 K": 191, "900 K": 240}, "gap_of_these_bands_eV": 5.11}, "ground_state": {"method": "r²SCAN", "program": "dft", "energy_above_hull_meV_per_atom": 0, "magnetic_order": "none"}, "notes_on_the_results": {"notes": ["The bands are r²SCAN's, corrected by a fit to HSE06's own levels at 38 k-points. Near the edges the fit misses a point that is left out of it by about 3 meV, on average.", "The bands have a gap of 5.11 eV.", "Within 0.3 eV of their top, the valence bands have maxima at the zone-boundary point k = (0.5, 0, 0) (one valley), at the zone-boundary point k = (0, 0.5, 0) (one valley, 0.11 eV lower), at the zone-boundary point k = (0, 0, 0.5) (one valley, 0.16 eV lower), at a point near k = (0.18, 0.5, 0.18) (2 valleys, 0.18 eV lower) and further off at other points. Here k is in the reciprocal axes of the conventional cell. Valleys with a barrier of under 15 meV between them count as one. Where two bands cross, the interpolation can make the crossing look like a valley.", "The sums count the calculated bands' states within 1.2 eV of the band edges, with BoltzTraP2's limit on the Fermi function's argument (fd._FD_XMAX) set to 60. For the second set, our script finds the mean squared velocity at each energy in bins of 0.005 meV, on up to eight randomly shifted k-meshes.", "BoltzTraP2 interpolated the bands from 1,443 k-points that symmetry leaves distinct, and misses further points near the edges by about 1 meV. The crystal's lattice planes lie up to 10.0 Å apart, so each k-point near a band edge was put on a line of 16 across the zone, at right angles to those planes. As a check, the sums were repeated with lines of half as many, and with a Fourier series that is smoother from one line to the next, each time with other random shifts. That changes the given tables of Seebeck coefficients and conductivities by 2% or less, with a coefficient's size taken as at least 86 μV/K and at most 500.", "The highest power factor is sought among the dopings of 10¹⁷ to 10²¹ per cm³ that give the coefficient the carriers' own sign, and leave the Fermi level within 0.5 eV of the gap. At 600 and 900 K it is still rising at one of those limits."]}, "run_times": {"this_property": ["r²SCAN+SOC single point with band energies, 6 runs (24 atoms, 36 k-points): from 15 s (bands at 5 k-points) to 41 s (bands at 45 k-points) on 16 vCPUs (AMD EPYC), summing to 2.7 min.", "Gaussian-process model of a hybrid's correction to the bands, 3 runs: 1 to 2 s each on 4 vCPUs (Intel Xeon), summing to 5 s.", "HSE06+SOC single point with band energies, 4 runs (24 atoms, 18 k-points, light settings): from 71 s (bands at 9 k-points) to 1.8 min (bands at 6 k-points) on 32 vCPUs, summing to 6.3 min.", "r²SCAN+SOC single point with band energies, 17 runs (24 atoms, 36 k-points): from 35 s (bands at 77 k-points) to 7.4 min (bands at 78 k-points) on 16 vCPUs (Intel Xeon), summing to 41 min.", "BoltzTraP2, band interpolation and Boltzmann transport, 3 runs (24 atoms, 25 bands): from 43 s (1,443 irreducible k-points) to 54 s (727 irreducible k-points) on 4 vCPUs (AMD EPYC), summing to 2.5 min.", "BoltzTraP2, band interpolation and search for valleys (24 atoms, 25 bands, 127 irreducible k-points): 2 s on 4 vCPUs (AMD EPYC).", "Together these used 15 vCPU-hours."]}}